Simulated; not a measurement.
{"step": "CO* → C* + O*", "covered_by": "CO*, 10 in the cell, or 8.6 a nm²", "face": "NiSi(111)", "about": "Part of a network of reactions for the thermal atomic layer deposition of NiSi on itself. The slab was cut from the crystal at rev-vdW-DF2's lattice (a = 5.156, b = 3.364, c = 5.600 Å), and is 8.2 Å thick, with its lowest 57% of atoms held and Ni and Si outermost. In rev-vdW-DF2 it had the lowest surface energy, by only 1 to 3%, of 39 endings of 9 low-index faces that aren't polar, each in its smallest cell, at chemical potentials midway between those of the film's equilibria with its two neighbouring solids. In rev-vdW-DF2's tests of this slab with Cl, CO and an adatom, a finer k-mesh than the energies' moved an energy of adsorption by up to 0.01 eV (0.8%), a wider cell (where the site was the same) by 0.009 eV (0.7%), and more held layers by 0.03 eV (2.3%), where the percentages are of those energies' mean size.", "method": "Plane-wave PAW DFT in our DFT code. rev-vdW-DF2 made the structures and vibrations, from starts that learned potentials proposed, and r²SCAN+rVV10, optB88-vdW and RPBE are single points on those structures. optB88-vdW is close kin to rev-vdW-DF2, so their agreement shows little. RPBE has no dispersion, so it binds large fragments too weakly, to the slab and to each other. A star marks what is adsorbed. Energies are electronic, with no zero-point energy unless they say so. PET-MAD ran with D3 dispersion. The slab is Ni42Si48, with its lowest 51 atoms held, in a cell of 1.16 nm² by 25 Å, with a dipole correction. Its k-mesh is 2×2 shifted for structures and 3×3 shifted for energies, which are extrapolated from a Gaussian smearing of 0.2 eV. Each energy had a search for lower electronic states. rev-vdW-DF2's also tested for a magnet, and the other methods have spin only where it found one. In a bond or a structure the slab's atoms are marked (s) and the layer's (l), and z is from the slab's highest atom under the layer alone. Atoms count as bonded within 1.22 times the sum of their covalent radii plus 0.1 Å, and hollows of different stacking aren't told apart. Wavenumbers are with the slab held still, so by the reduced mass the stretch of a bond to one of its atoms is too low, by up to about half where that atom is much the lighter. The layer is held still too, so the stretch of a heavy atom's bond to one of its light atoms can be several times too low. The layer's copies are spectators, and whatever the equation names is added to them. Every structure has that same count, which stay whole on the slab but are arranged anew, and its energy is taken against the layer alone, as its own search arranged it, which needn't be the lowest way. What is added can squeeze the spectators into the rest of a small cell, which can cost more than on a wide face at this coverage. Only a metal atom that is added, bare or in a complex, may bond to spectators, and not if one of its ligands is their like. Any other bond to one counts as another species, and so as another step. Whether such a layer would form, or last at a process's temperature, isn't tested here. Each reactant and product is at its lowest found, in a cell of its own with the whole layer.", "the_layer_alone_in_rev-vdW-DF2": {"copies_by_their_bonds": {"C to 1 Ni": 6, "C to 2 Si": 2, "C to 1 Ni and 3 Si; O to 1 Si": 2}, "it_rebuilds_the_face": "It moves atoms of the slab by up to about 0.8 Å."}, "search": "The learned potential PET-MAD began 18 scans and 40 guesses with the bonds half made, tried tops in 64 further arrangements of the spectators, and refined the lowest. A further search put DFT's top on the clean face among the spectators. Another search began from a low pose of CO* that DFT had relaxed, and DFT also tried pulling that apart. DFT tried only the lowest few paths, and a lower one may exist. Moves between sites, of the spectators too, are taken to be faster than the step.", "known_errors": ["Against 15 barriers of small molecules on Ru, Rh, Ir and NiAl, derived from measurements (three are those of functionals that match molecular beams, one of them RPBE), the mean absolute error was 0.41 eV (46% of the mean size) in rev-vdW-DF2, 0.50 (55%) in r²SCAN+rVV10, 0.35 (39%) in optB88-vdW and 0.16 (18%) in RPBE. On average rev-vdW-DF2 put the 7 from the gas 0.56 eV (77%) too low, the 5 splittings on the surface 0.29 eV (31%) too low and the 3 recombinations 0.28 eV (22%) too high. In rev-vdW-DF2, 29 differences between them of over 0.2 eV (0.87 on average) were 58% off, and 86% had the right sign. So rev-vdW-DF2 missed our pass mark (0.2 eV and 25%, with differences under 50% off and 85% right in sign). RPBE met it. Trends between faces are barely tested. No measured case had a halogen, a precursor or a large ligand, or was on Mo or a silicide.", "That check is of clean faces. Among spectators only two values were checked, water's binding among O on Ru and CO's barrier to burning among O on Rh (with 0.44 of a layer, against the measured 0.5), and the mean absolute error was 0.18 eV (20% of the mean size) in rev-vdW-DF2, 0.33 (37%) in r²SCAN+rVV10, 0.18 (21%) in optB88-vdW and 0.27 (30%) in RPBE. These are too few for a pass.", "A lower arrangement may exist. A fragment that is no step's reactant has seldom had such a start.", "Of 161 random states and tops on covered faces, a search twice as long from another seed found one lower by over 0.1 eV for 29 (18%), by 1.12 eV at most, and only a higher one for 25. It found one for 1 of the 2 that had none.", "In 14 random cases with no spin in the narrower cells, VASP's r²SCAN+rVV10 gave the saddles' heights over their two ends within 0.008 eV of this program's on average (1.0% of their mean size), and 0.04 eV at worst."], "outcome": "The top is a saddle that was converged on DFT's forces, with a negative curvature along its mode. DFT relaxations from its two sides gave the structures before and after it. Those could stop at 0.05 eV/Å, so either may be a shelf and no true minimum.", "top_above_the_reactants_eV": {"covered": {"rev-vdW-DF2": 1.43, "r²SCAN+rVV10": 1.38, "optB88-vdW": 1.39, "RPBE": 1.58, "range": "0.20 eV, 14% of their mean size (0.05 eV without RPBE)"}, "clean": {"rev-vdW-DF2": 0.95, "r²SCAN+rVV10": 0.87, "optB88-vdW": 0.95, "RPBE": 1.39}}, "top_above_the_free_molecule_eV": {"covered": {"rev-vdW-DF2": 0.96, "r²SCAN+rVV10": 0.98, "optB88-vdW": 0.96, "RPBE": 1.61, "range": "0.65 eV, 58% of their mean size (0.02 eV without RPBE)", "signs": "agree"}, "clean": {"rev-vdW-DF2": -0.06, "r²SCAN+rVV10": -0.2, "optB88-vdW": -0.04, "RPBE": 0.71}}, "top_above_the_products_eV": {"covered": {"rev-vdW-DF2": 2.7, "r²SCAN+rVV10": 3.01, "optB88-vdW": 2.67, "RPBE": 2.53, "range": "0.48 eV, 18% of their mean size (0.34 eV without RPBE)"}, "clean": {"rev-vdW-DF2": 2.01, "r²SCAN+rVV10": 2.35, "optB88-vdW": 2.03, "RPBE": 2.07}}, "reaction_energy_eV": {"covered": {"rev-vdW-DF2": -1.26, "r²SCAN+rVV10": -1.63, "optB88-vdW": -1.28, "RPBE": -0.95, "range": "0.68 eV, 53% of their mean size (0.37 eV without RPBE)", "signs": "agree"}, "clean": {"rev-vdW-DF2": -1.06, "r²SCAN+rVV10": -1.48, "optB88-vdW": -1.08, "RPBE": -0.68}}, "rise_of_the_top_from_the_clean_face_eV": {"rev-vdW-DF2": 1.02, "r²SCAN+rVV10": 1.19, "optB88-vdW": 1.0, "RPBE": 0.9, "range": "0.29 eV, 28% of their mean size (0.19 eV without RPBE)", "signs": "agree"}, "rates": {"about": "By transition-state theory, at kT/h over the highest in free energy of the top and the two sides, with no tunnelling, diffusion or count of equivalent paths. Where two fragments meet, a constant is per site, and is to be multiplied by both coverages. The adsorbate's atoms vibrate harmonically on a rigid slab, with imaginary modes and those under 50 cm⁻¹ raised to that, which understates the entropy of what is loosely bound. They leave out the layer's own vibrations and the entropy of its arrangements.", "°C": [200, 300, 400], "forward": {"rev-vdW-DF2_zero_point_change_to_the_top_eV": -0.06, "rev-vdW-DF2_prefactor_over_the_top_at_300_°C_per_s": "2.8e+12", "log10_rate_constant_per_s": {"rev-vdW-DF2": [-2.2, 0.4, 2.2], "r²SCAN+rVV10": [-1.7, 0.8, 2.5], "optB88-vdW": [-1.8, 0.7, 2.5], "RPBE": [-3.8, -1.0, 1.1], "range": [2.1, 1.8, 1.4], "range_without_RPBE": [0.5, 0.4, 0.3]}}, "backward": {"rev-vdW-DF2_zero_point_change_to_the_top_eV": -0.06, "rev-vdW-DF2_prefactor_over_the_top_at_300_°C_per_s": "2.7e+13", "log10_rate_constant_per_s": {"rev-vdW-DF2": [-14.7, -9.7, -6.2], "r²SCAN+rVV10": [-18.0, -12.5, -8.6], "optB88-vdW": [-14.5, -9.5, -6.0], "RPBE": [-12.9, -8.2, -5.0], "range": [5.1, 4.3, 3.6], "range_without_RPBE": [3.5, 3.0, 2.6]}}, "from_the_gas": {"about": "Of an ideal gas that is trapped at every collision, and then either leaves or takes this step, on 15 sites a nm². It assumes a free way to where the path begins, which may be a ready hole in the layer, so the real chance may be orders of magnitude lower.", "collisions_per_site_and_s_at_10_Pa": [15000.0, 14000.0, 13000.0], "log10_chance_per_collision_if_the_way_in_is_free": {"rev-vdW-DF2": [-14.1, -12.2, -10.9], "r²SCAN+rVV10": [-14.3, -12.4, -11.0], "optB88-vdW": [-14.0, -12.2, -10.9], "RPBE": [-21.0, -17.9, -15.7], "range": [7.0, 5.7, 4.8], "range_without_RPBE": [0.3, 0.2, 0.1]}}}, "in_rev-vdW-DF2": {"apart": {"CO*": "C to 2 Si", "C*": "C to 1 Ni and 3 Si", "O*": "O to 2 Si"}, "along_the_path": {"before": {"eV_against_the_top_on_the_structures_mesh": -1.02, "parting_C1–O2_Å": 1.42, "bonded": "C to 1 Ni and 3 Si; O to 1 Si"}, "top": {"eV_against_the_top_on_the_structures_mesh": 0.0, "parting_C1–O2_Å": 2.18, "bonded": "C to 1 Ni and 2 Si; O to 1 Si"}, "after": {"eV_against_the_top_on_the_structures_mesh": -0.15, "parting_C1–O2_Å": 2.86, "bonded": "C to 1 Ni and 2 Si; O to 1 Si"}}, "at_the_top": {"bonds_to_the_slab_Å": {"C1–Si(s)": [1.83, 1.84], "C1–Ni(s)": [2.26], "O2–Si(s)": [1.59]}, "bader_charge_e": -2.8, "bader_charges_e": {"C1": -1.56, "O2": -1.25}, "work_function_eV": {"the_layer_alone": 5.61, "with_it": 5.91}, "wavenumbers_cm-1": "264i 179 207 327 781 791", "to_the_nearest_spectators_Å": ["C1–C(l) 2.87", "O2–C(l) 3.04", "O2–C(l) 3.05"], "structure_Å": "C1 0.00 0.00 -0.02; O2 1.61 -0.56 1.33; Ni(s) 1.54 0.48 -1.61; Si(s) -0.47 1.59 -0.79; Si(s) -0.60 -1.69 -0.45; Si(s) 2.29 -0.98 -0.05; C(l) -2.35 0.07 1.62; C(l) 4.51 0.32 1.21; C(l) 3.25 -3.12 1.57"}}, "doubts": ["Some of these results are doubtful; see the notes after them."], "notes_on_the_results": {"doubts": ["C*, with the layer, moves an atom of the slab by about 1.31 Å, so it doesn't simply lie on the face as that was cut.", "C* on the clean face moves distant atoms of the slab by up to 0.46 Å, so its energy may include a change of the face itself.", "O*, with the layer, moves an atom of the slab by about 1.28 Å, so it doesn't simply lie on the face as that was cut.", "The top, with the layer, moves an atom of the slab by about 0.78 Å, so it doesn't simply lie on the face as that was cut."]}, "run_times": ["a search for a fragment's layers with the learned potential PET-MAD (132 atoms): 4,384 s on 16 vCPUs (AMD EPYC).", "anneals by molecular dynamics, and relaxations with a learned potential, and not DFT (110 atoms): 133 s on one shared H100.", "relaxations with a learned potential, and not DFT (110 atoms): 2 s on one shared H100.", "rev-vdW-DF2 relaxation of a slab in our DFT code, 5 runs (110 atoms): 96 to 243 s each on 16 vCPUs (AMD EPYC).", "rev-vdW-DF2 single point on a slab in our DFT code, with a search for lower electronic states, 3 runs (110 to 112 atoms): 34 to 762 s each on 16 vCPUs (AMD EPYC, Intel Xeon).", "a search for a fragment's poses with the learned potential PET-MAD (92 atoms): 220 s on 16 vCPUs (AMD EPYC).", "a search for a step's saddles with the learned potential PET-MAD, 4 runs (92 to 112 atoms): 745 to 1,887 s each on 16 vCPUs (AMD EPYC).", "a search for a fragment's poses among spectators with the learned potential PET-MAD (112 atoms): 569 s on 16 vCPUs (AMD EPYC).", "rev-vdW-DF2 search for a saddle and its ends in our DFT code, with the learned potential PET-MAD choosing the steps, 5 runs (112 atoms): 451 to 1,426 s each on 16 vCPUs (AMD EPYC, Intel Xeon).", "r²SCAN+rVV10 single point on a slab in our DFT code, with a search for lower electronic states, 2 runs (110 to 112 atoms): 182 to 415 s each on 16 vCPUs (AMD EPYC, Intel Xeon).", "optB88-vdW single point on a slab in our DFT code, with a search for lower electronic states, 2 runs (110 to 112 atoms): 83 to 147 s each on 16 vCPUs (AMD EPYC, Intel Xeon).", "RPBE single point on a slab in our DFT code, with a search for lower electronic states, 2 runs (110 to 112 atoms): 45 to 194 s each on 16 vCPUs (AMD EPYC, Intel Xeon).", "rev-vdW-DF2 force constants of an adsorbate by finite differences in our DFT code (112 atoms): 500 s on 16 vCPUs (Intel Xeon)."]}